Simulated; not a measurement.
{"formula": "AgInAs2Se6", "space_group": "P-31c", "property": "relaxed structure and formation energy", "method": {"name": "r²SCAN+rVV10", "program": "dft", "known_error": "On layered crystals in our tests, it missed measured formation enthalpies by 0.08 eV per atom and volumes by 1.9% on average. Its competing phases and elements may have used any of our builds. Put on one zero, their energies agreed within 0.13 meV per atom in nine of ten, but about one magnetic run in fifty ended in another state."}, "notes": ["A learned potential took the relaxation's first steps, and DFT finished it. No distortion of lower symmetry was looked for, except any that an order of spins or orbitals brings, so the crystal may be unstable against one.", "The hull is built from a list of measured and predicted phases of these elements, in the same method. Most of those were relaxed by a learned potential and then loosely by DFT, which in a few left the potential's cell as it was.", "In our tests the cohesive energies of 22 transition metals missed by 0.4 eV per atom on average, and a compound carries its elements' errors in proportion.", "Through its 6 Se, Ag shares edges with 3 In, and corners with 6 As. Through its 6 Se, In shares edges with 3 Ag, and corners with 6 As. Through its 3 Se, As shares corners with 3 Ag and 3 In.", "The formation energy is relative to fcc Ag, fcc In, grey As and trigonal Se.", "Our list of phases has no other structure of this formula, so none was compared.", "r²SCAN+rVV10 puts Cu's and Ag's filled d levels too high, so such a compound's gap is typically 0.6 to 1.1 eV too narrow, and can close."], "caution": "Some of these results are doubtful; see the notes after them.", "values": {"formation_energy_eV_per_atom": -0.205, "energy_above_hull_meV_per_atom": 63, "cohesive_energy_eV_per_atom": 3.02, "band_gap_eV": 0.67, "gap_is_direct": false, "least_direct_gap_eV": 0.71, "density_g_per_cm3": 5.5, "volume_Å3_per_atom": 25.53, "magnetic_order": "none", "dimensions_of_bonding": 2, "is_polar": false, "nearest_neighbours_Å": {"As–Se": 2.31, "In–Se": 2.78, "Ag–Se": 2.89}, "neighbours": {"Ag": "6 Se at 2.89 Å [AgSe₆ octahedron, angles 85 to 97°]", "In": "6 Se at 2.78 Å [InSe₆ octahedron, angles 82 to 98°]", "As": "3 Se at 2.31 Å and 1 As at 2.47 Å", "Se": "1 As at 2.31 Å, 1 In at 2.78 Å and 1 Ag at 2.89 Å"}, "shortest_distances_of_other_pairs_Å": {"Ag–In": 3.8}, "lowest_mixture_of_other_formulas": [{"formula": "As2Se3", "space_group": "P2_1/c", "share_of_atoms": 0.5, "formation_energy_eV_per_atom": -0.137, "structure_is_from": "the Materials Project"}, {"formula": "AgInSe2", "space_group": "I-42d", "share_of_atoms": 0.4, "formation_energy_eV_per_atom": -0.499, "structure_is_from": "the Materials Project"}, {"formula": "Se", "share_of_atoms": 0.1}], "energy_above_that_mixture_meV_per_atom": 63}, "structure": {"cell": {"a": 6.586, "c": 13.594}, "sites": [["Ag", "2c", "1/3", "2/3", 0.25], ["In", "2a", 0, 0, 0.25], ["As", "4f", "1/3", "2/3", 0.6593], ["Se", "12i", -0.0007, 0.319, 0.1165]], "relaxed_in": "r²SCAN+rVV10", "before_relaxation": {"source": "a calculated one from the Open Quantum Materials Database", "space_group": "P-31c", "cell": {"a": 6.662, "c": 14.442}, "sites": [["Ag", "2c", "1/3", "2/3", 0.25], ["In", "2a", 0, 0, 0.25], ["As", "4f", "1/3", "2/3", 0.6633], ["Se", "12i", 0.0001, 0.3166, 0.1229]]}}, "notes_on_the_results": {"notes": ["With a gap as narrow as this crystal's, r²SCAN+rVV10 can put the wrong valley lowest, as it does in Ge.", "The strongest bonds, judged by their lengths, form layers, and the shortest contact between those is Se–Se at 3.80 Å.", "No moments survive from a start with parallel spins.", "The band gap is indirect, from a point near k = (0.15, 0.15, 0.19) to Γ. The least direct gap lies at Γ. Here k is in the reciprocal axes of the conventional cell."]}, "run_times": {"relaxation_and_ground_state": ["The learned potential PET-MAD, first guess at the structure, which DFT may not use (20 atoms): 12 s on 4 vCPUs (AMD EPYC).", "r²SCAN+rVV10 single point, 2 runs (20 atoms): 15 s (96 k-points) and 23 s (32 k-points, spin-polarised) on 16 vCPUs (Intel Xeon).", "r²SCAN+rVV10 relaxation, 2 runs (20 atoms): 14 s (108 k-points, 2 steps) and 31 s (48 k-points, 7 steps) on 16 vCPUs (Intel Xeon).", "r²SCAN+rVV10 single point with band energies, 3 runs (20 atoms, 75 k-points): from 17 s (bands at 12 k-points) to 33 s (bands at 36 k-points) on 16 vCPUs (Intel Xeon), summing to 69 s.", "Together these used 41 vCPU-minutes."]}}